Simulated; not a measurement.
{"formula": "SrGa2Si2O8", "space_group": "C2/c", "property": "point defect", "of": {"defect": "Ga on Si's site", "site": ["Si", "8f", 0.1444, 0.4215, 0.9021]}, "method": {"name": "HSE06 supercell at one k-point, with the atoms held where r²SCAN left them after a search in PBEsol, and corrected for its size", "program": "VASP 6.6.1, with our DFT code for the band gap and the permittivities, and pydefect 0.10.1 for the correction", "known_error": "This sort of defect wasn't checked systematically, but donors' levels deeper than 0.1 eV were 0.3 eV from measured ones on average, and anion vacancies' 0.5 eV; it binds localised holes less deeply than our study in r²SCAN, by up to 2 eV in the widest gaps."}, "notes": ["No charge more negative than −1 was calculated, so any level at which this Ga takes electrons into its own s shell is missing. Only the nearest neighbours are listed, so longer bonds may be left out.", "The remaining notes are on the crystal's structure and ground state.", "A real form can lie above another if it is made at high pressure or temperature. DFT can also misrank two forms, as r²SCAN puts rutile above anatase, and hcp Co above bcc.", "The gap in r²SCAN is typically 20 to 30% too narrow, by our tests."], "caution": "Some of these results are doubtful; see the notes after them.", "values": {"host_band_gap_eV": 5.86, "stable_charges": null, "transition_levels": [{"charges": "+2/-1", "above_valence_band_eV": null, "below_conduction_band_eV": null}]}, "structure": {"cell": {"a": 13.253, "b": 13.169, "c": 8.504, "beta": 99.93}, "sites": [["Sr", "8f", 0.1842, 0.2463, 0.1993], ["Ga", "8f", 0.0799, 0.3735, 0.5242], ["Ga", "8f", 0.1301, 0.0713, 0.8804], ["Si", "8f", 0.0792, 0.1396, 0.508], ["Si", "8f", 0.1444, 0.4215, 0.9021], ["O", "8f", 0.0439, 0.1339, 0.9973], ["O", "8f", 0.059, 0.3743, 0.9977], ["O", "8f", 0.1076, 0.2503, 0.4405], ["O", "8f", 0.1189, 0.0647, 0.3795], ["O", "8f", 0.1356, 0.4568, 0.392], ["O", "8f", 0.1414, 0.1267, 0.6884], ["O", "8f", 0.1474, 0.3712, 0.729], ["O", "8f", 0.2503, 0.3751, 0.0061]], "relaxed_in": "r²SCAN", "starting_structure": "a measured one from the Crystallography Open Database"}, "ground_state": {"method": "r²SCAN", "program": "our DFT code", "energy_above_hull_meV_per_atom": 19, "magnetic_order": "none"}, "notes_on_the_results": {"notes": ["From another starting structure this defect rearranged the whole cell, so a lower form exists, its energies are upper limits, and its levels may be wrong.", "Charges from +3 to −1 were calculated, in a supercell of 104 atoms whose images lie 11.8 Å apart. There, at one mean-value k-point, away from Γ, VASP relaxed 19 defect structures with PBEsol, and then, with r²SCAN, the best at each charge that the defect held. A relaxation stops, often at its first step in the second functional, once it is predicted to gain under 4 meV more in the first or 8 meV in the second, and that gain is counted. One that runs out of steps may have up to 50 meV left. The size correction (after Kumagai and Oba) uses a static permittivity of 5.7 to 10.9 by axis. Of two sites it is on the one that is lowest at a charge of −1, by 0.19 eV in PBEsol. Its other charges were started only there, and on another site its levels may differ.", "VASP then ran HSE06 on four of the defect's structures and on the perfect cell, with the atoms held. Those are the states that were stable in r²SCAN or might become so, and the hybrid hasn't tested any other charge. The valence-band top is the perfect cell's highest level, moved by r²SCAN's step from its k-point to the true top, and the gap of 5.9 eV is HSE06's by our DFT code.", "The study in r²SCAN has these doubts. The closed shell at a charge of +1 came out unstable beside a stable open one, from whose structure it wasn't started. So a lower form or spin of it may have been missed, and its energy and levels aren't settled. By this method a hole also traps itself in the perfect crystal, by 1.06 eV, so no more than the rest of its depth binds it to the defect. The hybrid ran only on its structures, so a level beside a charge of +1 isn't settled here either.", "As the Fermi level rises through the gap, the defect's charge seems to go from +2 to −1. (+2/−1) isn't settled, and came out 1.19 eV above the valence-band top and 4.67 eV below the conduction-band bottom. It takes more than one electron at once (negative U), and there the charge +1 lies 0.24 eV higher and 0 lies 0.02 eV higher.", "Counting from the valence-band top, the study from r²SCAN's energies, in the same gap, has (+2/0) unsettled at 0.78 eV; (0/−1) at 1.97 eV. That study's energy at a charge of 0 isn't plain r²SCAN's, whose self-interaction tends to spread a carrier. The trapped hole's energy is taken from its orbital, as calculated in the same structure without that carrier. Not all of that study's levels are settled.", "At a charge of −1, it has 4 O at 1.81 to 1.86 Å, where Si had 4 O at 1.61 to 1.64 Å. At a charge of +2, with one unpaired electron and 96% of the atoms' spin on two O, it has 4 O at 1.81 to 1.96 Å, where Si had 4 O at 1.61 to 1.64 Å (of which 1 O is now 2.40 Å away), and lies 0.9 Å off the site, and 2 O atoms have moved 1.4 to 1.7 Å off their sites, and two O have formed a bond of 1.36 Å.", "At a charge of +2, HSE06 leaves a force of 1.5 eV/Å, net of any in the perfect cell, on an atom, so that state might gain up to some tenths of an eV by relaxing. With self-interaction taken out, the study in r²SCAN traps a hole 1.97 eV from the valence-band top, at a charge of 0. Methods can differ by half an eV or more on such a carrier, even on one structure.", "At a charge of +1 at least one starting structure didn't settle, or rearranged the whole cell, and is left out.", "HSE06 often makes so wide a gap too narrow, by a few tenths of an eV or, in the widest, by over 2 eV, so levels may lie further from one edge or both than is given, and one just inside the true gap may be missed.", "The remark that a lower form exists rests on a run at a charge of −3, beyond the charges that were calculated here. So a further charge may be stable, but that doesn't show a lower form at any of these.", "The remaining notes are on the crystal's structure and ground state.", "The crystal lies 19 meV per atom above another structure of this formula, one from the Materials Project in space group P2_1/c."]}, "run_times": {"this_property": ["Our DFT code, r²SCAN single point (52 atoms, 18 k-points): 10 s on 16 vCPUs (AMD EPYC).", "Our DFT code, HSE06 single point (52 atoms, 8 k-points): 2.1 min on 32 vCPUs (AMD EPYC).", "Our DFT code, r²SCAN single point with band energies (52 atoms, 36 k-points, bands at 4 k-points): 16 s on 16 vCPUs (AMD EPYC).", "Our DFT code, r²SCAN DFPT Γ-point phonons, permittivity and Born charges with their ground state (52 atoms, 18 k-points, further k-points of its own for the field's response): 3.8 min on 16 vCPUs (AMD EPYC).", "pydefect, finite-size charge corrections, 33 runs: 2 to 4 s each on 4 vCPUs, summing to 89 s.", "Its runs, timed or not, include those on the perfect crystal, and the semilocal search for the defect's structures."]}}